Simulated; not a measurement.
{"material": "Bi(0001) on Pd₂Si(10−11) (Fe₂P structure)", "family": "metal films on silicides and a germanide", "design": {"metal": "Bi(0001)", "substrate": "Pd2Si(10-11)"}, "interface": "Bi(0001) on Pd₂Si(10−11) (Fe₂P structure)", "metal_structure": "α-arsenic", "model": "A clean film on a clean face, at 0 K. It is strained to a common cell with at least six of its atoms to a layer, and never to a smaller one or a multiple of that, even where the two lattices match, so it usually meets the face at many different sites. The work of adhesion is the work to part them, or twice the metal's surface energy if that is less. The contact angle follows from it by the Young–Dupré equation.", "method": "r²SCAN+rVV10 with PAW at 450 eV, in the DFT code. The learned potential PET-MAD searched for the face's reconstruction and the film's placing, and DFT relaxed the lowest that it found, with the ceramic's lower half held and the film's outer layers rigid. There is no dipole correction. Each material's crystal and surface energy, and an insulator's band edges, were calculated once beforehand, and aren't among this design's timed runs.", "check_against_measurements": {"summary": "No measurement of wetting was found for these crystals, so the values are unchecked. On insulating oxides and halides, the same method's changes were 0.73 J/m² off, against 0.84 for predicting none.", "properties": {}}, "known_limit": "The work to part is the strained film's, while the metal's surface energy is the unstrained one. The contact angle, the cap on the work of adhesion and any interface energy therefore mix the two, and may be biased where the strain changes the film's area by over 5%, as it does in this cell. The size of that bias wasn't calculated.", "warnings": ["To fit the cell, the film is strained by over 7% in one direction, far more than a thick film would hold. The work to part is that strained film's, while the metal's surface energy, which sets the contact angle and caps the work of adhesion, is the unstrained one.", "There is no spin–orbit coupling, which weakens the bonds of metallic bismuth, and lowers the conduction edge of a compound of lead or bismuth."], "work_of_adhesion_J_per_m2": 0.62, "work_to_part_J_per_m2": 1.1, "work_to_part_before_sides_relax_J_per_m2": 1.4, "work_to_part_by_PET_MAD_J_per_m2": 0.71, "given_back_as_sides_relax_J_per_m2": {"film": 0.23, "ceramic": 0.06}, "contact_angle_degrees": 0, "metal_surface_energy_J_per_m2": 0.31, "ceramic_surface_energy_mean_of_both_faces_J_per_m2": 1.93, "first_layer_above_highest_ceramic_atom_angstrom": 1.89, "first_layer_to_nearest_ceramic_atom": {"Bi–Pd": {"least_angstrom": 2.71, "mean_angstrom": 2.85, "film_atoms": 8, "film_atoms_near_the_least": 6, "near_means_within_angstrom": 0.35}, "Bi–Si": {"least_angstrom": 2.96, "mean_angstrom": 3.45, "film_atoms": 8, "film_atoms_near_the_least": 2, "near_means_within_angstrom": 0.35}}, "in_the_top_angstrom_of_a_cell_of_the_bare_face": "2 Pd and 2 Si", "area_angstrom2": 127.7, "film_principal_strains": [-0.0143, -0.0851], "angle_as_laid_between_film_shortest_in_plane_bond_and_face_shortest_repeat_degrees": 22.2, "k_mesh": [4, 2, 1], "crystals": ["Pd₂Si is indexed in P-62m, with a = 6.460 Å, c = 3.479 Å, as DFT relaxed it. It started from the Crystallography Open Database's entry 9017376, which PET-MAD relaxed first.", "Bi is indexed in R-3m, with a = 4.521 Å, c = 12.034 Å, as DFT relaxed it. It started from the Crystallography Open Database's entry 9009658, which PET-MAD relaxed first."], "structure_relaxed_by_PET_MAD": {"cell_angstrom": [[-4.493, 5.801, 0.0], [-13.025, -11.601, 0.0], [0.0, 0.0, 31.549]], "elements": ["Pd", "Pd", "Pd", "Pd", "Pd", "Pd", "Pd", "Pd", "Pd", "Si", "Si", "Si", "Pd", "Pd", "Pd", "Si", "Si", "Si", "Si", "Si", "Si", "Pd", "Pd", "Pd", "Pd", "Pd", "Pd", "Pd", "Pd", "Pd", "Pd", "Pd", "Pd", "Pd", "Pd", "Pd", "Si", "Si", "Si", "Pd", "Pd", "Pd", "Si", "Si", "Si", "Si", "Si", "Si", "Pd", "Pd", "Pd", "Pd", "Pd", "Pd", "Pd", "Pd", "Pd", "Pd", "Pd", "Pd", "Pd", "Pd", "Pd", "Si", "Si", "Si", "Pd", "Pd", "Pd", "Si", "Si", "Si", "Si", "Si", "Si", "Pd", "Pd", "Pd", "Pd", "Pd", "Pd", "Bi", "Bi", "Bi", "Bi", "Bi", "Bi", "Bi", "Bi", "Bi", "Bi", "Bi", "Bi", "Bi", "Bi", "Bi", "Bi", "Bi", "Bi", "Bi", "Bi", "Bi", "Bi", "Bi", "Bi", "Bi", "Bi", "Bi", "Bi", "Bi", "Bi", "Bi", "Bi", "Bi", "Bi", "Bi", "Bi", "Bi", "Bi", "Bi", "Bi", "Bi", "Bi", "Bi", "Bi", "Bi", "Bi", "Bi", "Bi"], "positions_angstrom": [[-10.584, -0.358, 5.5], [-13.428, -6.158, 5.5], [-3.247, -0.358, 5.5], [-15.764, -4.524, 5.825], [-5.583, 1.277, 5.825], [-8.427, -4.524, 5.825], [-11.185, -4.386, 6.166], [-14.029, -10.186, 6.166], [-8.341, 1.415, 6.166], [-9.874, -2.426, 6.376], [-12.718, -8.227, 6.376], [-7.03, 3.374, 6.376], [-12.352, -1.913, 6.878], [-15.196, -7.713, 6.878], [-5.015, -1.913, 6.878], [-13.469, -4.127, 6.707], [-3.288, 1.673, 6.707], [-6.132, -4.127, 6.707], [-9.772, -5.986, 7.255], [-17.109, -5.986, 7.255], [-6.928, -0.186, 7.255], [-10.565, -8.22, 7.457], [-4.877, 3.381, 7.457], [-7.721, -2.42, 7.457], [-9.458, -0.333, 8.05], [-12.302, -6.134, 8.05], [-2.121, -0.333, 8.05], [-15.016, -5.309, 8.306], [-4.834, 0.491, 8.306], [-7.678, -5.309, 8.306], [-10.018, -3.676, 8.591], [-12.862, -9.477, 8.591], [-7.174, 2.124, 8.591], [-12.799, -3.565, 9.062], [-2.618, 2.236, 9.062], [-5.462, -3.565, 9.062], [-11.46, -1.576, 9.264], [-14.304, -7.376, 9.264], [-4.123, -1.576, 9.264], [-9.55, -6.869, 9.737], [-3.868, 4.734, 9.733], [-6.695, -1.071, 9.71], [-10.651, -9.124, 9.752], [-4.958, 2.482, 9.753], [-7.806, -3.339, 9.748], [-11.489, -5.174, 10.31], [-1.291, 0.621, 10.297], [-8.608, 0.625, 10.258], [-9.399, -1.649, 10.515], [-12.258, -7.461, 10.563], [-2.093, -1.671, 10.575], [-14.098, -5.376, 10.898], [-3.873, 0.456, 10.901], [-6.768, -5.375, 10.927], [-12.213, -10.282, 11.239], [-6.509, 1.302, 11.225], [-9.393, -4.474, 11.234], [-11.663, -2.938, 11.672], [-14.516, -8.812, 11.728], [-4.342, -3.099, 11.748], [-9.902, -8.542, 12.048], [-4.215, 3.086, 12.058], [-7.068, -2.673, 12.024], [-8.6, -6.563, 12.278], [-15.934, -6.551, 12.284], [-5.698, -0.772, 12.213], [-8.364, -0.218, 12.748], [-11.101, -6.087, 12.818], [-0.932, -0.267, 12.787], [-9.381, -2.549, 12.825], [-12.245, -8.412, 12.879], [-6.538, 3.137, 12.879], [-13.012, -4.523, 12.952], [-2.883, 1.267, 13.016], [-5.826, -4.514, 13.014], [-11.005, -0.939, 13.505], [-13.806, -6.698, 13.406], [-3.594, -0.962, 13.354], [-15.58, -4.547, 13.802], [-5.376, 1.19, 13.755], [-8.259, -4.543, 13.71], [-3.874, -1.563, 16.006], [-4.557, 2.592, 16.06], [-7.267, -4.679, 16.218], [-7.633, -0.034, 15.495], [-10.447, -7.447, 15.622], [-10.965, -3.304, 15.421], [-13.604, -10.328, 15.414], [-14.364, -5.969, 16.067], [-6.454, -2.005, 17.519], [-7.048, 2.075, 17.678], [-9.863, -5.188, 17.688], [-9.964, -1.057, 17.289], [-12.722, -8.155, 17.472], [-13.296, -3.463, 17.483], [-2.812, 0.734, 17.667], [-16.952, -6.389, 17.576], [-5.722, -0.031, 20.425], [-1.847, -1.481, 20.425], [-8.978, -2.931, 20.425], [-5.103, -4.381, 20.425], [-12.234, -5.831, 20.425], [-8.359, -7.282, 20.425], [-15.49, -8.732, 20.425], [-11.616, -10.182, 20.425], [-4.224, -1.964, 22.038], [-4.842, 2.386, 22.038], [-7.48, -4.865, 22.038], [-8.099, -0.514, 22.038], [-10.736, -7.765, 22.038], [-11.355, -3.414, 22.038], [-13.993, -10.665, 22.038], [-14.611, -6.315, 22.038], [-6.601, -2.448, 24.436], [-7.219, 1.903, 24.436], [-9.857, -5.348, 24.436], [-10.476, -0.998, 24.436], [-13.114, -8.248, 24.436], [-13.732, -3.898, 24.436], [-3.344, 0.452, 24.436], [-16.988, -6.798, 24.436], [-5.722, -0.031, 26.049], [-1.847, -1.481, 26.049], [-8.978, -2.931, 26.049], [-5.103, -4.381, 26.049], [-12.234, -5.831, 26.049], [-8.359, -7.282, 26.049], [-15.49, -8.732, 26.049], [-11.616, -10.182, 26.049]]}, "structure_relaxed_by_DFT": {"cell_angstrom": [[-4.493, 5.801, 0.0], [-13.025, -11.601, 0.0], [0.0, 0.0, 31.549]], "elements": ["Pd", "Pd", "Pd", "Pd", "Pd", "Pd", "Pd", "Pd", "Pd", "Si", "Si", "Si", "Pd", "Pd", "Pd", "Si", "Si", "Si", "Si", "Si", "Si", "Pd", "Pd", "Pd", "Pd", "Pd", "Pd", "Pd", "Pd", "Pd", "Pd", "Pd", "Pd", "Pd", "Pd", "Pd", "Si", "Si", "Si", "Pd", "Pd", "Pd", "Si", "Si", "Si", "Si", "Si", "Si", "Pd", "Pd", "Pd", "Pd", "Pd", "Pd", "Pd", "Pd", "Pd", "Pd", "Pd", "Pd", "Pd", "Pd", "Pd", "Si", "Si", "Si", "Pd", "Pd", "Pd", "Si", "Si", "Si", "Si", "Si", "Si", "Pd", "Pd", "Pd", "Pd", "Pd", "Pd", "Bi", "Bi", "Bi", "Bi", "Bi", "Bi", "Bi", "Bi", "Bi", "Bi", "Bi", "Bi", "Bi", "Bi", "Bi", "Bi", "Bi", "Bi", "Bi", "Bi", "Bi", "Bi", "Bi", "Bi", "Bi", "Bi", "Bi", "Bi", "Bi", "Bi", "Bi", "Bi", "Bi", "Bi", "Bi", "Bi", "Bi", "Bi", "Bi", "Bi", "Bi", "Bi", "Bi", "Bi", "Bi", "Bi", "Bi", "Bi"], "positions_angstrom": [[-10.584, -0.358, 5.5], [-13.428, -6.158, 5.5], [-3.247, -0.358, 5.5], [-15.764, -4.524, 5.825], [-5.583, 1.277, 5.825], [-8.427, -4.524, 5.825], [-11.185, -4.386, 6.166], [-14.029, -10.186, 6.166], [-8.341, 1.415, 6.166], [-9.874, -2.426, 6.376], [-12.718, -8.227, 6.376], [-7.03, 3.374, 6.376], [-12.352, -1.913, 6.878], [-15.196, -7.713, 6.878], [-5.015, -1.913, 6.878], [-13.469, -4.127, 6.707], [-3.288, 1.673, 6.707], [-6.132, -4.127, 6.707], [-9.772, -5.986, 7.255], [-17.109, -5.986, 7.255], [-6.928, -0.186, 7.255], [-10.565, -8.22, 7.457], [-4.877, 3.381, 7.457], [-7.721, -2.42, 7.457], [-9.458, -0.333, 8.05], [-12.302, -6.134, 8.05], [-2.121, -0.333, 8.05], [-15.016, -5.309, 8.306], [-4.834, 0.491, 8.306], [-7.678, -5.309, 8.306], [-10.018, -3.676, 8.591], [-12.862, -9.477, 8.591], [-7.174, 2.124, 8.591], [-12.799, -3.565, 9.062], [-2.618, 2.236, 9.062], [-5.462, -3.565, 9.062], [-11.46, -1.576, 9.264], [-14.304, -7.376, 9.264], [-4.123, -1.576, 9.264], [-9.532, -6.866, 9.748], [-3.886, 4.745, 9.714], [-6.671, -1.089, 9.709], [-10.641, -9.113, 9.738], [-4.961, 2.474, 9.731], [-7.801, -3.355, 9.751], [-11.473, -5.162, 10.273], [-1.275, 0.622, 10.254], [-8.584, 0.628, 10.204], [-9.373, -1.638, 10.454], [-12.224, -7.434, 10.53], [-2.087, -1.678, 10.529], [-14.079, -5.365, 10.882], [-3.836, 0.456, 10.888], [-6.799, -5.37, 10.947], [-12.21, -10.262, 11.19], [-6.504, 1.284, 11.201], [-9.445, -4.436, 11.23], [-11.669, -2.748, 11.62], [-14.49, -8.706, 11.656], [-4.355, -3.06, 11.72], [-9.911, -8.55, 12.044], [-4.207, 3.05, 11.993], [-7.124, -2.633, 12.026], [-8.654, -6.509, 12.26], [-15.928, -6.56, 12.187], [-5.645, -0.8, 12.111], [-8.52, -0.118, 12.648], [-11.108, -6.084, 12.826], [-0.92, -0.294, 12.651], [-9.459, -2.42, 12.794], [-12.265, -8.371, 12.848], [-6.538, 3.159, 12.832], [-12.922, -4.464, 12.876], [-2.81, 1.327, 12.977], [-5.89, -4.415, 13.036], [-11.121, -0.831, 13.591], [-13.818, -6.613, 13.385], [-3.572, -0.906, 13.336], [-15.701, -4.58, 13.742], [-5.411, 1.184, 13.703], [-8.398, -4.442, 13.726], [-3.854, -1.646, 15.932], [-4.465, 2.585, 15.913], [-7.238, -4.909, 16.135], [-7.536, -0.172, 15.275], [-10.479, -7.463, 15.496], [-10.901, -3.402, 15.257], [-13.72, -10.126, 15.042], [-14.525, -5.968, 16.005], [-6.467, -2.176, 17.335], [-6.97, 1.931, 17.454], [-9.868, -5.276, 17.594], [-9.845, -1.188, 17.234], [-12.79, -8.11, 17.378], [-13.334, -3.532, 17.314], [-2.879, 0.626, 17.64], [-17.275, -6.247, 17.349], [-5.681, -0.052, 20.113], [-1.806, -1.502, 20.113], [-8.937, -2.952, 20.113], [-5.062, -4.403, 20.113], [-12.194, -5.853, 20.113], [-8.319, -7.303, 20.113], [-15.45, -8.753, 20.113], [-11.575, -10.203, 20.113], [-4.183, -1.986, 21.726], [-4.802, 2.365, 21.726], [-7.439, -4.886, 21.726], [-8.058, -0.536, 21.726], [-10.696, -7.786, 21.726], [-11.314, -3.436, 21.726], [-13.952, -10.686, 21.726], [-14.57, -6.336, 21.726], [-6.56, -2.469, 24.124], [-7.179, 1.881, 24.124], [-9.816, -5.369, 24.124], [-10.435, -1.019, 24.124], [-13.073, -8.27, 24.124], [-13.691, -3.919, 24.124], [-3.304, 0.431, 24.124], [-16.948, -6.82, 24.124], [-5.681, -0.052, 25.737], [-1.806, -1.502, 25.737], [-8.937, -2.952, 25.737], [-5.062, -4.403, 25.737], [-12.194, -5.853, 25.737], [-8.319, -7.303, 25.737], [-15.45, -8.753, 25.737], [-11.575, -10.203, 25.737]]}, "work_of_adhesion_is_capped": "The calculated work to part is larger than the metal's own work of cohesion, so the work of adhesion is the latter. The work to part is the interface's, and a margin of under about 0.1 J/m² doesn't settle which would break first.", "run_times": ["search of a film's placings with PET-MAD (129 atoms): 109 s on 16 vCPUs (AMD EPYC).", "r²SCAN+rVV10 relaxation of a slab, 5 runs (48 to 129 atoms): 85 to 626 s each on 16 vCPUs (AMD EPYC)."]}